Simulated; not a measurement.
{"formula": "ReGa3", "space_group": "P4_2/mnm", "property": "optical response and colour of a metal", "method": {"name": "r²SCAN", "program": "dft", "known_error": "In our tests on 21 metals, its reflectance near 633 nm missed the measured one by 4 percentage points in the median, but by 19 to 28 in copper, TiN and AuAl₂, and in an earlier test by 38 in VN."}, "notes": ["The spectrum is that of independent particles, without local fields or spin–orbit coupling. The free electrons' damping isn't calculated, but taken as 0.1 eV. The transitions between bands are smeared by 0.1 eV, and their lifetimes, which would smooth peaks and dips, are left out.", "A reflectance is a flat surface's at normal incidence, and the colour is that of its mirror reflection in daylight. They and ε are means over polarisations. The film is free-standing and has that mean ε, and the sunlight is AM1.5G. The sphere is far smaller than the wavelength, and a value for a range is a mean over photon energy. The dip is the lowest clear local minimum from 390 to 750 nm, and its place is only rough.", "The lowest plasmon is taken as the first energy at which ε₁ rises through zero with an ε₂ under 2, or under 5 if that zero is sharp. The strongest peak of energy loss can lie far higher."], "values": {"unscreened_plasma_energy_of_free_electrons_eV": 1.97, "polarisation_of_plasmon_and_onset": "none, as they are those of the mean ε", "lowest_plasmon_eV": 0.87, "interband_onset_eV": null, "width_of_clear_window_above_plasmon_eV": 0.0, "reflectance_percent": {"450 nm": 38, "550 nm": 37, "633 nm": 40, "650 nm": 41}, "permittivity_at_633_nm": {"ε1": 8.7, "ε2": 8.9}, "dip_in_reflectance": {"wavelength_nm": 550, "reflectance_percent": 37}, "interband_ε2": {"0.5 eV": 29, "0.75 eV": 11, "1 eV": 3.1, "1.25 eV": 5.2, "1.5 eV": 12, "2 eV": 8.4, "3 eV": 10, "5 eV": 19}, "colour_CIELAB": {"L*": 68, "a*": 1, "b*": -1, "C*": 1}, "sunlight_absorbed_by_an_opaque_piece_percent": 60, "daylight_through_a_10_nm_film_percent": 37, "width_of_hyperbolic_range_eV": 0.0, "absorption_of_a_small_sphere_in_water_um2_per_um3": {"400 to 700 nm": 8.9, "700 to 1350 nm": 3.7}, "mean_interband_ε2_from_800_to_2500_nm": 9.8}, "structure": {"cell": {"a": 6.467, "c": 7.037}, "sites": [["Re", "4f", 0.1434, 0.1434, 0], ["Ga", "4c", 0, 0.5, 0], ["Ga", "8j", 0.3334, 0.3334, 0.2562]], "relaxed_in": "r²SCAN", "starting_structure": "a calculated one from the Materials Project"}, "ground_state": {"method": "r²SCAN", "program": "dft", "energy_above_hull_meV_per_atom": 42, "magnetic_order": "none"}, "notes_on_the_results": {"notes": ["The free electrons' plasma energy is 1.97 eV (1.9 across c and 2.0 along c). With the transitions between bands, the lowest plasmon lies at 0.87 eV, where the mean ε₁ rises through zero and ε₂, with the free electrons' part, is 4.3. With such a loss a zero counts only if its width is under a fifth of its energy, and this one's width is 0.12 eV, which depends on the assumed damping. By axis, the lowest plasmons are: 0.91 eV across c and none under 8 eV (a zero at 0.71 eV is too damped) along c.", "Up to 8 eV, the mean ε₂ of the transitions between bands has local peaks of 16 at 1.7 eV, 13 at 2.6 eV and 21 at 4.6 eV. It is already over 1 at 0.3 eV, the lowest energy that is looked at, so no onset is given. It is over 1 at the plasmon, so no clear window, in which it would stay under 1, opens there.", "At 633 nm, by axis, ε is 13 + 7.3i across c and −0.41 + 12i along c. Depending on the polarisation, it reflects 36% across c and 46% along c, a contrast of 10 points.", "Between 0.5 and 5 eV, a small sphere of it in water absorbs with its most prominent peak at 0.88 eV, where its cross-section for each volume is 12 μm² per μm³ and ε is −2.4 + 5.1i for the polarisation that absorbs most. By 5 eV that cross-section has risen further, to 26. The sphere's plasmon needs ε₁ near −3.5 and a small ε₂.", "From 0.71 eV to 0.91 eV, ε₁ is negative for one polarisation and positive for another, and that is the widest of several such stretches. But to count as hyperbolic it has to be larger in size than ε₂ in both, and no such range is 0.05 eV wide. Within that stretch it comes nearest at 0.80 eV, where ε is −9.8 + 9.9i across c and 3.4 + 3.5i along c."]}, "run_times": {"this_property": ["r²SCAN single point with independent-particle optics (16 atoms, 192 k-points, 48-point k-mesh for the optics, 216 bands, k·p interpolation between the k-points): 97 s on 4 vCPUs (AMD EPYC)."]}}